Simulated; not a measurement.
{"formula": "Cs5Sr", "space_group": "Cmmm", "property": "vacancy", "of": {"defect": "Cs vacancy", "charge": 0}, "method": {"name": "r²SCAN supercell, relaxed in a fixed cell", "program": "dft", "known_error": "In 25 pure metals the vacancy's energy was 0.3 eV from the measured one on average and up to 1.1 eV off; no alloy or metallic compound was checked, and of magnetic compounds only two oxides, whose O vacancies were 0.3 and 0.9 eV too high."}, "notes": ["An element's sites are numbered in the order in which the structure lists them."], "caution": "The crystal's structure or ground state is in some doubt; see the notes after the results.", "structure": {"cell": {"a": 7.489, "b": 22.998, "c": 7.328}, "sites": [["Cs", "2a", 0, 0, 0], ["Cs", "4i", 0, 0.3424, 0], ["Cs", "4j", 0, 0.155, 0.5], ["Sr", "2c", 0.5, 0, 0.5]], "relaxed_in": "r²SCAN", "starting_structure": "a calculated one from the Alexandria database"}, "values": {"formation_energy_with_its_atom_put_in_its_element_eV": null, "element_as": null, "change_of_net_moment_muB": null}, "ground_state": {"method": "r²SCAN", "program": "dft", "energy_above_hull_meV_per_atom": 75, "magnetic_order": "ferromagnetic", "kind_of_order_is_decided_in_this_method": false}, "notes_on_the_results": {"notes": ["Its energy isn't settled. With the atom put back, the supercell doesn't return to the crystal's state, but stays 0.22 eV above it. In a supercell of 48 atoms that repeats every 15.0 Å, the calculation gave 0.34 eV for the vacancy on Cs2, against bcc Cs (space group Im-3m). Relaxed again without the vacancy, the supercell stays 0.22 eV above the undistorted crystal, so the vacancy is set against the undistorted one, with only 0.05 eV taken off for that. The cell's net moment changed by −0.30 μB. A lone vacancy's energy in this crystal may be very different, so nothing here counts as a value. A learned potential (PET-OMat) gave DFT its first guess.", "The remaining notes are on the crystal's structure and ground state.", "The crystal's relaxation moved far from the starting structure.", "DFT often gives a metal weak moments that the real one lacks, so this one's may not be real."]}, "run_times": {"this_property": ["The learned potential PET-OMat, relaxations of a supercell with a vacancy (47 atoms, 3 defect positions): 39 s on 16 vCPUs (AMD EPYC).", "r²SCAN relaxation in a fixed cell, 6 runs (4 k-points, spin-polarised): from 2.1 min (47 atoms, 7 steps) to 8.6 min (48 atoms, 4 steps) on 16 vCPUs, summing to 24 min.", "r²SCAN single point, 8 runs (spin-polarised): from 39 s (6 atoms, 360 k-points) to 1.9 h (48 atoms, 45 k-points) on 16 vCPUs, summing to 3.4 h.", "r²SCAN single point (6 atoms, 32 k-points, spin-polarised): 40 s on 4 vCPUs (Intel Xeon).", "Together these used 61 vCPU-hours.", "Its runs, timed or not, include those on the perfect crystal, but not any shared ones behind its element's energy."]}}